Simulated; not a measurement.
{"formula": "Li3RhF6", "space_group": "R-3", "property": "elastic stiffness", "method": {"name": "r²SCAN, from the stresses under strains of about 1% with the atoms relaxed, at 0 K", "program": "dft", "known_error": "In our tests of r²SCAN on semiconductors and insulators without moments, the bulk modulus was typically 6% from the measured one (167 crystals), and the shear modulus 4%, mostly too high (57)."}, "notes": ["The constants are the independent ones, in Voigt's notation, with x along a and y in the plane of a and b.", "The first three moduli are a polycrystal's, as Hill's means of Reuss's and Voigt's bounds, and they give the sound speeds and the Debye temperature. The hydrostatic bulk modulus is a single crystal's, in the limit of zero pressure. The minimum conductivity is Cahill's estimate of what vibrations alone would carry in the same solid fully disordered, at high temperature, and isn't the crystal's.", "An elastically stable crystal can still have unstable vibrations.", "The remaining notes are on the crystal's structure and ground state.", "In our tests on compounds of Rh, Ir, Pd, Pt or Au with oxygen or a halogen, the gap in r²SCAN was typically 30 to 50% narrower than HSE06's, which may itself be too wide."], "structure": {"cell": {"a": 8.499, "c": 10.069}, "sites": [["Li", "18f", 0.0389, 0.2652, 0.2102], ["Rh", "3a", 0, 0, 0], ["Rh", "3b", 0, 0, 0.5], ["F", "18f", 0.0191, 0.187, 0.8742], ["F", "18f", 0.0162, 0.2052, 0.3959]], "relaxed_in": "r²SCAN", "starting_structure": "a calculated one from the Alexandria database"}, "values": {"bulk_modulus_GPa": 56.9, "shear_modulus_GPa": 21.9, "young_modulus_GPa": 58.2, "poisson_ratio": 0.33, "elastically_stable": true, "elastic_constants_GPa": {"C11": 88.1, "C12": 47.4, "C13": 42.7, "C33": 73.8, "C44": 30.5, "C14": -5.6, "C15": 8.9}, "density_g_per_cm3": 3.76, "hydrostatic_bulk_modulus_GPa": 56.6, "bulk_modulus_bounds_GPa": [56.6, 57.3], "shear_modulus_bounds_GPa": [19.7, 24.1], "universal_anisotropy_index": 1.1, "bulk_over_shear_modulus": 2.6, "young_moduli_along_x_y_z_GPa": [48.2, 48.2, 46.9], "linear_compressibilities_along_x_y_z_per_TPa": [4.9, 4.9, 7.89], "longitudinal_sound_speed_km_per_s": 4.79, "transverse_sound_speed_km_per_s": 2.41, "mean_sound_speed_km_per_s": 2.71, "debye_temperature_K": 368, "minimum_lattice_thermal_conductivity_W_per_m_K": 1.1}, "ground_state": {"method": "r²SCAN", "program": "dft", "energy_above_hull_meV_per_atom": 18, "magnetic_order": "none"}, "notes_on_the_results": {"notes": ["The remaining notes are on the crystal's structure and ground state.", "The crystal lies 18 meV per atom above another structure of this formula, one built by analogy with a form of Li₃ScF₆, in space group P-3c1."]}, "run_times": {"this_property": ["r²SCAN relaxation in a fixed cell for the elastic constants, 5 runs (20 atoms, 108 k-points): from 8 s (2 steps) to 28 s (4 steps) on 16 vCPUs (Intel Xeon), summing to 1.8 min."]}}